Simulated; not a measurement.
{"formula": "MgNb2Ir2", "space_group": "P4/mbm", "property": "electric field gradients and quadrupole couplings", "method": {"name": "r²SCAN", "program": "dft", "known_error": "These runs use's own PAW data, which differ from the ground state's."}, "notes": ["The gradients are for atoms at rest. Vzz is the tensor's principal value of largest size. A coupling is the size of eQVzz/h, for the isotope's tabulated quadrupole moment Q (Stone, IAEA, INDC(NDS)-0833, 2021).", "Spin–orbit coupling is left out, which can move the gradients at and beside Ir. In our tests it moved some heavy elements' by next to nothing, and Bi's in Bi₂Se₃ by over half."], "caution": "Some of these results are doubtful; see the notes after them.", "values": {"sites": {"Mg": {"Vzz_1e21_V_per_m2": 0.72, "asymmetry": 0.0, "isotope": "25Mg", "quadrupole_coupling_size_MHz": 3.46, "highest_NQR_line_MHz": 1.04}, "Nb": {"Vzz_1e21_V_per_m2": 10.1, "asymmetry": 0.39, "isotope": "93Nb", "quadrupole_coupling_size_MHz": 77.9, "highest_NQR_line_MHz": 12.8}, "Ir": {"Vzz_1e21_V_per_m2": -3.25, "asymmetry": 0.48, "Vzz_axis": "at right angles to c (towards a neighbouring Ir)", "isotope": "191Ir", "quadrupole_coupling_size_MHz": 64.2, "highest_NQR_line_MHz": 33.3}}}, "structure": {"cell": {"a": 7.651, "c": 2.954}, "sites": [["Mg", "2a", 0, 0, 0], ["Nb", "4h", 0.164, 0.664, 0.5], ["Ir", "4g", 0.3693, 0.8693, 0]], "relaxed_in": "r²SCAN", "starting_structure": "a calculated one from the Alexandria database"}, "ground_state": {"method": "r²SCAN", "program": "dft", "energy_above_hull_meV_per_atom": 82, "magnetic_order": "none"}, "notes_on_the_results": {"notes": ["At Ir, a coarser mesh of k-points changes the gradient by 7%.", "By Löwdin's projections in the DFT code, Ir's d orbitals hold 7.96 electrons, and dxy + dx²−y² − (dxz + dyz)/2 − dz² is +0.02, with z along the axis of Vzz. These counts move charge from anions to cations, so they compare only between sites with like neighbours, and to about 0.03 electron. A positive imbalance makes Vzz more positive, but uneven p orbitals, which aren't counted, often outweigh it.", "The gradient at Ir is less sure than the known error says.", "At Mg and Nb, a coarser mesh of k-points may change the gradient by up to a quarter, or by 0.04 × 10²¹ V/m² where it is small."]}, "run_times": {"this_property": ["r²SCAN single point with electric field gradients (10 atoms, 2,268 k-points): 2.5 min on 4 vCPUs (Intel Xeon).", "r²SCAN single point with electric field gradients on a coarser k-mesh as a check (10 atoms, 1,078 k-points): 79 s on 4 vCPUs (Intel Xeon).", "r²SCAN single point (10 atoms, 500 k-points): 22 s on 4 vCPUs (AMD EPYC).", "Together these used 17 vCPU-minutes."]}}